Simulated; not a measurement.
{"material": "P6₃/mmc V₂AlC(0001) on Cmcm CsCuO(110)", "family": "metals on semiconductors and insulators", "design": {"substrate": "CsCuO", "film": "V2AlC", "fit": 1}, "method": "One abrupt interface between two stoichiometric slabs in vacuum, at 0 K, with the film strained to the substrate. Indices are on the axes of each space group's standard setting. Each crystal was relaxed beforehand in r²SCAN+rVV10 in VASP. The learned potential PET-MAD ranked its faces and endings, and with D3 chose the arrangement, and but for magnetic metals and some other magnets set the film's thinning and inner displacements and each slab's far face, which DFT holds as they are. r²SCAN+rVV10 in our DFT code (PAW, 480 eV, dipole correction) relaxed up to 6 Å on each side of the interface, and the same atoms of each slab alone, for up to three pairs of endings. The values are those of the pair with the highest work of separation less the cost of its two cuts, which is the potential's less what the bare slabs gain in DFT. Band edges are those of the unstrained bulk crystals in HSE06, plus any spin–orbit shift from r²SCAN in VASP, lined up by the atoms' potentials in each slab's middle, and followed to the interface along any field there.", "check_against_measurements": {"summary": "The barriers were compared with published measurements on 249 pairs, whatever face was measured and with a pair's two barriers related by its measured gap, and were 0.45 eV off for electrons and 0.53 for holes (root mean square), with the largest misses on wide gaps. Their differences between two substrates under one metal beat predicting none, though for electrons only narrowly without the gaps of over 5 eV, but those between two metals on one substrate didn't: they were 0.44 eV off against 0.38, though 70% of those measured at 0.2 eV or more had the right sign. The works were compared with those of 62 pairs, mostly from liquid drops on ceramics or glass and then raised by 28% (the median by which the solid metals' calculated surface energies exceed their liquids' measured surface tensions), and were 0.76 J/m² too high on average, most of all on nitrides, SiC and diamond, and their differences were worse than predicting none (1.04 against 0.54 J/m²). The dipole is unchecked. Where two metals' barriers were calculated to differ by 0.65 eV or more, the measured difference was typically a third of that, so a ranking of metals is the calculation's, and may not hold in real contacts. The 25 electron barriers that were calculated at 0.6 eV or less, with 1.5 eV or more for holes, were 0.5 eV too low on average. About a fifth of the library was added after this comparison: most of its magnets, ordered alloys and semimetals, every crystal of over 24 atoms, and those with Pr, Nd or a noble gas. Eleven electron barriers with those metals, seven of them Cr's, were then 0.77 eV off, or 0.43 without Cr on BN, which was 2.2 eV too low. Three more were stopped unfinished.", "properties": {"electron barrier": {"bar": "missed, with an error in a change of substrate of 0.63 eV, against a bar of 0.40 and 1.31 for predicting no change", "least_change_taken_as_resolved": "0.65 eV"}, "hole barrier": {"bar": "missed, with an error in a change of substrate of 0.80 eV, against a bar of 0.40 and 1.71 for predicting no change", "least_change_taken_as_resolved": "0.8 eV"}}, "failed": {"a barrier's change between two metals on one substrate": "an error of 0.44 eV, against a bar of 0.40 and 0.38 for predicting no change", "work of separation": "an error in a change of 1.04 J/m², against a bar of 0.45 and 0.54 for predicting no change"}}, "known_limit": "Against measurements of liquid metals on crystals with a gap, this method's works of separation did worse than predicting no change. They are those of ideal, clean faces, and can be many times the measured ones, above all on diamond, SiC and nitrides.", "warnings": ["Nothing tests how far the two crystals would react in time, or whether this interface could be grown. Other faces, endings or oxygen contents can give very different values."], "caution": "Some of these results are doubtful; see the notes after them.", "substrate": {"formula": "CsCuO", "space_group": "Cmcm", "lattice_lengths_A": [6.007, 10.218, 4.916], "face": "(110)", "cells_in_the_ending": 1, "outer_planes_before_relaxing": "Cs, O at 1.0 Å, Cu₂ at 1.7 Å, O at 2.3 Å", "on_the_relaxed_bare_face": "each element's outermost atom lies at a depth of 0.0 Å for Cs, 1.0 Å for O and 1.6 Å for Cu", "hse06_gap_eV": 2.19, "r2scan_rvv10_gap_without_spin_orbit_coupling_eV": 1.18, "spin_orbit_coupling_included": true, "bare_ionisation_energy_eV": 2.43, "bare_electron_affinity_eV": 0.25}, "film": {"formula": "V2AlC", "space_group": "P6_3/mmc", "lattice_lengths_A": [2.88, 2.88, 13.097], "face": "(0001)", "cells_in_the_ending": 1, "outer_planes_before_relaxing": "V, C at 1.1 Å, V at 2.3 Å", "on_the_relaxed_bare_face": "each element's outermost atom lies at a depth of 0.0 Å for V, 1.0 Å for C and 4.3 Å for Al", "note": "The lattice lengths are the unstrained crystal's, and the bare levels the strained film's.", "bare_work_function_eV": 4.86}, "fit": "4 cells of V₂AlC(0001) on 1 of CsCuO(110), with [1-100] along [001], in 29.1 Å² and 62 atoms; the film is strained by +2.9% and −1.4% in the plane and −0.4% along its normal", "values": {"electron_barrier_eV": 1.58, "hole_barrier_eV": 0.61, "work_of_separation_J_per_m2": 0.4, "shortest_distance_across_A": 3.42, "interface_dipole_eV": 3.04}, "standard_errors": {"electron_barrier_eV": 0.2, "hole_barrier_eV": 0.2, "interface_dipole_eV": 0.2}, "definitions": {"electron_barrier_eV": "The substrate's conduction edge less the Fermi level.", "hole_barrier_eV": "The Fermi level less the substrate's valence edge.", "work_of_separation_J_per_m2": "The energy to part the interface into two relaxed slabs, with the film still strained.", "shortest_distance_across_A": "The shortest distance between an atom of the substrate and one of the film.", "interface_dipole_eV": "How far joining raises the film's levels against the substrate's, from where a common vacuum level puts them.", "standard_errors": "Rough allowances for tied endings, a field in a slab, charge in r²SCAN's bands or a semimetal's gap on the k-mesh. They aren't statistical, and leave out the method's own error."}, "search": ["the learned potential PET-MAD, with D3's dispersion, relaxed 32 placings of 2 pairs of endings, and has a work of separation of 0.66 J/m² for this one", "CsCuO ends, before relaxing and in one cell of its face, in Cs, O at 1.0 Å, Cu₂ at 1.7 Å, O at 2.3 Å", "V₂AlC ends, before relaxing and in one cell of its face, in V, C at 1.1 Å, V at 2.3 Å"], "other_endings": ["in the same DFT with V₂AlC ending in Al, V at 2.1 Å, which ranks 0.03 J/m² behind: electron barrier 1.54 eV, hole barrier 0.65 eV, dipole +2.50 eV and work of separation 0.31 J/m², with a bare work function of 4.28 eV for V₂AlC and Al–Cs nearest across (its joined cell's furthest atom, of O, moved 0.21 Å; less sure, for charge in r²SCAN's own bands)"], "bonding": "shortest distance across 3.42 Å (V–Cs, the film's atom first); contacts within 1.17 times their covalent radii and 0.7 Å of both atoms' shortest: V–Cs 3.4 per nm² at 3.42 Å", "structure": {"cell_A": [[4.916, 0.0, 0.0], [0.0, 5.926, 0.0], [0.0, 0.0, 51.2]], "symbols": "Cs O Cu Cu O Cs Cs O Cu Cu O Cs Cs O Cu Cu O Cs Cs O Cu Cu O Cs Cs O Cu Cu O Cs Al V C V Al V C V Al V C V Al V C V Al V C V Al V C V Al V C V Al V C V", "substrate_atoms": 30, "positions_from_the_learned_potential_A": [[1.23, 3.44, 6.64], [3.68, 5.01, 7.64], [4.91, 0.28, 8.24], [2.45, 0.28, 8.24], [1.22, 1.48, 8.86], [3.68, 3.07, 9.92], [1.23, 0.39, 11.78], [3.69, 2.05, 12.75], [0.0, 3.21, 13.44], [2.46, 3.21, 13.44], [1.23, 4.36, 14.12], [3.69, 0.1, 15.09], [1.23, 3.27, 16.96], [3.69, 4.93, 17.93], [0.0, 0.16, 18.61], [2.46, 0.16, 18.61], [1.23, 1.32, 19.3], [3.69, 2.98, 20.27], [1.23, 0.22, 22.13], [3.69, 1.88, 23.11], [0.0, 3.04, 23.79], [2.46, 3.04, 23.79], [1.23, 4.2, 24.47], [3.69, 5.86, 25.45], [1.23, 3.27, 27.37], [3.68, 4.89, 28.34], [4.9, 0.15, 28.98], [2.45, 0.15, 28.97], [1.22, 1.33, 29.55], [3.65, 2.99, 30.55], [1.96, 5.68, 44.56], [1.15, 1.23, 42.36], [0.34, 5.67, 41.25], [1.98, 5.67, 40.12], [1.18, 1.23, 37.98], [1.98, 5.67, 35.82], [0.33, 5.68, 34.69], [1.14, 1.23, 33.61], [1.96, 2.71, 44.56], [1.15, 4.19, 42.36], [0.34, 2.71, 41.25], [1.98, 2.71, 40.12], [1.18, 4.19, 37.98], [1.98, 2.71, 35.83], [0.33, 2.7, 34.71], [1.14, 4.18, 33.65], [4.42, 1.23, 44.56], [3.61, 2.71, 42.36], [2.79, 1.23, 41.25], [4.44, 1.23, 40.12], [3.64, 2.71, 37.98], [4.44, 1.22, 35.83], [2.78, 1.23, 34.71], [3.6, 2.7, 33.63], [4.42, 4.19, 44.56], [3.61, 5.67, 42.36], [2.79, 4.19, 41.25], [4.44, 4.19, 40.12], [3.64, 5.67, 37.98], [4.44, 4.2, 35.82], [2.79, 4.19, 34.71], [3.6, 5.68, 33.64]], "relaxed_positions_A": [[1.23, 3.44, 6.64], [3.68, 5.01, 7.64], [4.91, 0.28, 8.24], [2.45, 0.28, 8.24], [1.22, 1.48, 8.86], [3.68, 3.07, 9.92], [1.23, 0.39, 11.78], [3.69, 2.05, 12.75], [0.0, 3.21, 13.44], [2.46, 3.21, 13.44], [1.23, 4.36, 14.12], [3.69, 0.1, 15.09], [1.23, 3.27, 16.96], [3.69, 4.93, 17.93], [0.0, 0.16, 18.61], [2.46, 0.16, 18.61], [1.23, 1.32, 19.3], [3.69, 2.98, 20.27], [1.23, 0.22, 22.13], [3.69, 1.88, 23.11], [0.0, 3.04, 23.79], [2.46, 3.04, 23.79], [1.23, 4.2, 24.47], [3.69, 5.86, 25.45], [1.21, 3.17, 27.26], [3.67, 4.77, 28.25], [4.9, 0.03, 28.86], [2.44, 0.03, 28.86], [1.21, 1.22, 29.41], [3.66, 2.82, 30.46], [1.98, 5.69, 44.78], [1.17, 1.24, 42.59], [0.36, 5.68, 41.47], [2.0, 5.68, 40.35], [1.2, 1.24, 38.21], [1.99, 5.68, 36.05], [0.34, 5.68, 34.9], [1.14, 1.24, 33.86], [1.98, 2.72, 44.78], [1.17, 4.2, 42.59], [0.36, 2.72, 41.47], [2.0, 2.72, 40.35], [1.2, 4.2, 38.21], [1.99, 2.72, 36.05], [0.34, 2.72, 34.91], [1.14, 4.2, 33.87], [4.44, 1.24, 44.78], [3.63, 2.72, 42.59], [2.81, 1.24, 41.47], [4.46, 1.24, 40.35], [3.66, 2.72, 38.21], [4.45, 1.24, 36.04], [2.79, 1.24, 34.91], [3.6, 2.72, 33.88], [4.44, 4.21, 44.78], [3.63, 5.68, 42.59], [2.81, 4.2, 41.47], [4.46, 4.2, 40.35], [3.66, 5.68, 38.21], [4.45, 4.2, 36.05], [2.8, 4.2, 34.91], [3.59, 5.68, 33.86]], "largest_force_eV_per_A": 0.042}, "notes_on_the_results": {"warnings": ["The Fermi level has reached r²SCAN's own valence band, whose carriers hold it back, so the barriers are less sure. The edges are read just behind the relaxed atoms.", "The calculated cell of CsCuO differs in shape from its measured one by over 5%, so the fit and the strains may not be the real crystal's."]}, "run_times": ["structure search with the learned potential PET-MAD and D3 (62 atoms): 93 s on 16 vCPUs (AMD EPYC).", "r²SCAN+rVV10 potentials and edges of a bulk crystal in our DFT code (6 atoms): 5 s on 16 vCPUs (AMD EPYC).", "HSE06 band edges of a bulk crystal in our DFT code (6 atoms): 8 s on 16 vCPUs (AMD EPYC).", "r²SCAN+rVV10 relaxation of a slab in our DFT code, 5 runs (30 to 62 atoms): 69 to 657 s each on 16 vCPUs (Intel Xeon).", "r²SCAN+rVV10 single point of a slab in our DFT code, 5 runs (30 to 62 atoms): 36 to 612 s each on 16 vCPUs (Intel Xeon)."]}